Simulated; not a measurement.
{"material": "amorphous SiO₂/largely crystalline HfO₂ with an oxide layer of 50% Ra and 50% Yb", "family": "dipole layers between amorphous silica and largely crystalline hafnia", "design": {"dopant": "Yb", "codopant": "Ra", "share": 50}, "added_cations_1e14_per_cm2": {"Ra": 3.63, "Yb": 3.63}, "method": "Learned potentials made this structure. NEP89 quenched the two films, and PET-MAD relaxed them, and then, with every mass set to 25 u, melted the middle of the stack at 5000 K, held it at 3200 K for 4.5 ps, cooled it to 1400 K in 9 ps and then to 100 K, and relaxed it. r²SCAN in VASP at 420 eV (PAW, Γ point, dipole correction) then relaxed it for up to 12 steps, towards 0.12 eV/Å. Atoms tagged 0 stayed where the potentials put them, and those tagged 2 moved as one body. A threshold shift is the vacuum step of a blank, which is the same stack with a layer of HfO₂, less this stack's. The learned potential is poor for open 4f shells, so it melted Lu in place of Yb, and only the DFT relaxation tells the two apart. There Yb is trivalent, with its 4f electrons held in the core, so their levels are left out of the gap. Our DFT code has no PAW file of Eu, Gd or Yb with 4f in the core, so VASP calculated these cells. The undoped ones are our DFT code's.", "check_against_measurements": "This method missed its check: for six elements, differences between mean shifts were 0.32 V off, where 0.25 was allowed and predicting no change gives 0.44. That supports a large change's direction, and not its size. The other quantities are unchecked. No measured shift was compared for Ra. No measured shift was compared for Yb.", "limits": "There is no silicon channel, gate metal or fixed charge, and the layer was put at the interface by hand. The potentials have no explicit long-range electrostatics. PET-MAD's energies favour large dipoles more than r²SCAN's do, so it probably exaggerates differences between layers. The slab's free faces can set its gap. The melt's height is fixed by an assumed volume for each oxide, which the added thickness mostly repeats.", "note": "This is one small glass. Its step scatters from glass to glass by 0.6 to 1.2 V, depending on the layer, so only the mean of many is a prediction. A state's shares are of its weight inside VASP's PAW spheres, and another division would give other shares.", "zero_of_the_shifts": "The blank only adds HfO₂ to HfO₂, which should shift nothing, yet its vacuum step lies 0.26 ± 0.05 V from that of the stack with no layer, for an unknown cause. So the zero of these shifts is unsure by about that much, and those from the blank were mostly more negative than the measured ones.", "threshold_shift_of_all_cells_V": {"mean": -0.791, "standard_error": 0.085, "cells": 128, "mean_from_the_stack_with_no_layer": -0.526}, "r2SCAN": {"vacuum_step_hafnia_less_silica_eV": 0.14, "slab_gap_eV": 3.227, "highest_filled_state_shares": {"Si": 0.0, "O": 0.88, "Hf": 0.01, "Yb": 0.08, "Ra": 0.04}, "lowest_empty_state_shares": {"Si": 0.2, "O": 0.44, "Hf": 0.04, "Yb": 0.28, "Ra": 0.04}, "threshold_shift_V": -2.161, "largest_force_left_eV_per_angstrom": 0.327, "dopants": {"Ra": {"effective_coordination_number": 6.06, "oxygen_bond_angstrom": 2.836, "share_of_its_oxygens_on_Si": 0.43, "share_of_its_oxygens_on_Hf": 0.62}, "Yb": {"effective_coordination_number": 4.17, "oxygen_bond_angstrom": 2.152, "share_of_its_oxygens_on_Si": 0.61, "share_of_its_oxygens_on_Hf": 0.39}}, "Si_O_Si_bridges": 41, "oxygens_on_one_Si": 14, "O_O_bonds": 0}, "structure_from_the_learned_potentials": {"cell_angstrom": [10.5, 10.5, 29.0], "elements": "Si O O Si O O Si O O O O O O O O O O O Si Si O Si O O O O Si Si O O Si O O Si Si O Si O Si Si O O O O Si Si O O O O O O O Si Si O O O Si Si Si O O Si O O O Si O O O Si O Hf Hf O Hf O O O Hf O O Hf O O O O O O Hf Hf Hf O O O O Hf O Hf Hf O O Hf Hf O O Hf O Hf Hf O Hf O Hf O Hf O O O O O Hf O O Hf O O O Hf O O O O O O O O O O O Hf O Hf Yb Yb O Ra Yb Ra O O O O Ra O O O O O Ra Yb", "tags": "110110010111001001101111011001000100010100000111100100100011011010001010111222122112212221121211222211121221122221121111221122121121211221221112111111111111111111", "positions_angstrom": [[0.51, 9.832, 11.787], [3.43, 6.559, 9.697], [6.627, 9.704, 5.235], [8.897, 1.04, 10.669], [6.994, 7.726, 12.701], [6.718, 4.893, 7.429], [4.509, 2.993, 8.142], [5.889, 2.908, 8.983], [7.6, 8.615, 7.527], [2.614, 2.865, 13.108], [4.77, 9.141, 12.431], [5.041, 1.708, 11.851], [5.556, 5.339, 5.092], [1.045, 4.351, 5.752], [4.09, 9.844, 9.704], [8.348, 3.036, 8.092], [1.243, 9.675, 5.366], [7.465, 4.872, 9.919], [3.466, 5.968, 11.198], [0.204, 8.68, 6.142], [10.226, 9.266, 18.263], [6.564, 1.545, 12.353], [9.632, 0.192, 11.874], [9.768, 6.053, 11.903], [4.457, 6.346, 7.211], [7.77, 2.002, 11.321], [9.927, 0.164, 17.373], [7.862, 9.688, 6.312], [9.864, 2.401, 6.055], [0.774, 7.115, 9.914], [4.021, 10.445, 8.252], [7.293, 3.114, 5.644], [2.915, 6.08, 5.119], [0.891, 2.74, 9.688], [3.371, 5.82, 8.274], [4.822, 3.277, 6.562], [7.117, 3.914, 8.673], [10.068, 1.878, 9.945], [1.555, 5.878, 6.008], [6.328, 8.991, 11.95], [3.652, 4.265, 8.691], [3.831, 10.454, 5.131], [1.917, 5.953, 7.589], [3.85, 1.557, 8.341], [6.113, 4.17, 6.09], [2.372, 3.313, 11.584], [6.685, 8.585, 10.314], [8.4, 5.422, 15.486], [6.539, 2.301, 13.791], [1.891, 1.73, 5.984], [5.171, 9.845, 7.27], [1.759, 10.466, 12.543], [8.015, 0.734, 6.8], [0.844, 2.901, 6.489], [0.601, 6.841, 11.527], [9.223, 9.119, 5.634], [2.683, 10.059, 7.416], [0.941, 3.118, 8.102], [0.147, 8.45, 9.269], [7.765, 9.046, 9.141], [2.395, 0.167, 5.929], [0.314, 6.457, 17.699], [6.949, 10.419, 12.436], [8.362, 2.306, 6.621], [0.728, 9.685, 10.155], [4.749, 7.971, 5.212], [0.517, 7.113, 5.751], [4.431, 6.442, 5.597], [9.032, 8.085, 9.616], [0.293, 8.938, 7.749], [1.03, 3.959, 10.805], [5.069, 9.499, 5.671], [5.26, 5.567, 14.493], [6.872, 1.53, 19.836], [1.219, 1.813, 19.748], [3.805, 9.032, 22.089], [4.922, 7.283, 22.378], [6.287, 0.28, 23.85], [2.193, 7.115, 19.909], [3.803, 5.537, 22.089], [4.92, 0.282, 22.375], [8.478, 0.886, 17.502], [10.294, 7.428, 20.248], [7.586, 9.026, 23.478], [3.805, 2.034, 22.087], [7.447, 7.242, 19.557], [9.055, 5.529, 22.09], [6.331, 2.026, 21.892], [8.73, 0.276, 23.9], [5.629, 8.137, 15.418], [4.683, 7.37, 13.809], [2.337, 9.03, 23.482], [0.752, 5.564, 19.519], [3.481, 3.784, 23.902], [3.962, 0.002, 16.404], [4.318, 6.643, 17.551], [8.73, 3.775, 23.899], [4.92, 3.785, 22.375], [8.735, 7.278, 23.906], [7.582, 2.026, 23.476], [1.244, 9.045, 19.752], [6.388, 4.809, 17.84], [3.604, 4.342, 11.342], [2.334, 2.033, 23.477], [3.903, 8.408, 16.658], [1.038, 3.783, 23.851], [9.056, 9.026, 22.089], [9.155, 7.437, 18.444], [4.981, 4.348, 19.937], [10.174, 7.278, 22.381], [10.17, 3.778, 22.376], [1.085, 9.021, 21.898], [7.585, 5.527, 23.478], [0.023, 0.3, 20.306], [6.368, 8.897, 19.81], [3.486, 7.285, 23.908], [3.915, 0.259, 18.576], [7.752, 3.289, 19.829], [2.609, 9.106, 18.114], [5.179, 0.261, 20.259], [6.333, 9.024, 21.894], [6.293, 7.278, 23.852], [3.808, 6.131, 19.38], [2.506, 0.176, 20.055], [6.288, 3.781, 23.85], [2.334, 5.533, 23.481], [10.239, 10.258, 15.828], [1.081, 2.026, 21.894], [0.524, 1.324, 17.849], [4.418, 3.464, 17.935], [6.332, 5.528, 21.893], [8.117, 7.832, 16.819], [1.083, 5.526, 21.896], [0.284, 3.634, 20.101], [5.383, 9.251, 18.1], [3.48, 0.284, 23.9], [9.054, 2.025, 22.086], [9.021, 5.407, 19.038], [1.043, 7.277, 23.857], [1.039, 0.282, 23.851], [5.63, 1.844, 18.232], [7.069, 5.137, 19.751], [5.02, 7.38, 20.34], [10.17, 0.277, 22.376], [3.584, 0.281, 11.426], [7.91, 6.474, 11.092], [3.021, 2.115, 18.495], [6.725, 0.063, 15.797], [6.67, 6.248, 16.196], [9.022, 3.58, 17.12], [2.247, 2.015, 10.48], [4.731, 6.505, 11.963], [2.07, 6.342, 12.016], [4.263, 3.235, 15.973], [10.189, 7.32, 15.111], [3.071, 7.836, 14.886], [7.752, 10.312, 19.823], [8.217, 0.055, 9.53], [0.318, 8.295, 12.304], [2.52, 4.7, 18.732], [1.955, 1.027, 15.177], [4.75, 3.578, 13.977]]}, "structure_after_r2SCAN": {"cell_angstrom": [10.5, 10.5, 29.0], "elements": "Si O O Si O O Si O O O O O O O O O O O Si Si O Si O O O O Si Si O O Si O O Si Si O Si O Si Si O O O O Si Si O O O O O O O Si Si O O O Si Si Si O O Si O O O Si O O O Si O Hf Hf O Hf O O O Hf O O Hf O O O O O O Hf Hf Hf O O O O Hf O Hf Hf O O Hf Hf O O Hf O Hf Hf O Hf O Hf O Hf O O O O O Hf O O Hf O O O Hf O O O O O O O O O O O Hf O Hf Yb Yb O Ra Yb Ra O O O O Ra O O O O O Ra Yb", "tags": "110110010111001001101111011001000100010100000111100100100011011010001010111222122112212221121211222211121221122221121111221122121121211221221112111111111111111111", "positions_angstrom": [[0.509, 9.797, 11.763], [3.428, 6.579, 9.662], [6.627, 9.704, 5.235], [8.89, 0.988, 10.64], [7.012, 7.698, 12.649], [6.718, 4.893, 7.429], [4.509, 2.993, 8.142], [5.89, 2.91, 8.975], [7.6, 8.615, 7.527], [2.611, 2.765, 13.037], [4.73, 9.035, 12.336], [5.05, 1.707, 11.848], [5.556, 5.339, 5.092], [1.045, 4.351, 5.752], [4.092, 9.862, 9.707], [8.348, 3.036, 8.092], [1.243, 9.675, 5.366], [7.496, 4.844, 9.914], [3.536, 5.911, 11.127], [0.204, 8.68, 6.142], [10.224, 8.967, 17.96], [6.583, 1.463, 12.324], [9.608, 0.123, 11.836], [9.858, 5.99, 11.873], [4.457, 6.346, 7.211], [7.77, 1.961, 11.29], [9.794, -0.065, 17.262], [7.862, 9.688, 6.312], [9.864, 2.401, 6.055], [0.807, 7.088, 9.87], [4.021, 10.445, 8.252], [7.293, 3.114, 5.644], [2.915, 6.08, 5.119], [0.874, 2.693, 9.676], [3.371, 5.82, 8.274], [4.822, 3.277, 6.562], [7.117, 3.914, 8.673], [10.054, 1.826, 9.902], [1.555, 5.878, 6.008], [6.284, 8.905, 11.865], [3.652, 4.265, 8.691], [3.831, 10.454, 5.131], [1.917, 5.953, 7.589], [3.85, 1.557, 8.341], [6.113, 4.17, 6.09], [2.369, 3.261, 11.543], [6.661, 8.508, 10.25], [8.322, 5.217, 15.118], [6.59, 2.124, 13.789], [1.891, 1.73, 5.984], [5.171, 9.845, 7.27], [1.74, 10.454, 12.51], [8.015, 0.734, 6.8], [0.844, 2.901, 6.489], [0.671, 6.807, 11.485], [9.223, 9.119, 5.634], [2.683, 10.059, 7.416], [0.941, 3.118, 8.102], [0.155, 8.428, 9.266], [7.768, 8.995, 9.142], [2.395, 0.167, 5.929], [0.307, 6.119, 17.402], [6.913, 10.338, 12.304], [8.362, 2.306, 6.621], [0.742, 9.669, 10.13], [4.749, 7.971, 5.212], [0.517, 7.113, 5.751], [4.431, 6.442, 5.597], [9.049, 8.055, 9.615], [0.293, 8.938, 7.749], [1.016, 3.912, 10.79], [5.069, 9.499, 5.671], [5.207, 5.359, 14.259], [7.062, 1.093, 19.38], [1.282, 1.479, 19.457], [3.884, 8.646, 21.755], [5.001, 6.897, 22.043], [6.366, -0.106, 23.516], [2.224, 6.77, 19.561], [3.882, 5.151, 21.755], [4.999, -0.104, 22.041], [8.375, 0.718, 17.637], [10.356, 7.075, 19.931], [7.665, 8.64, 23.144], [3.884, 1.648, 21.753], [7.472, 6.844, 19.286], [9.134, 5.143, 21.755], [6.41, 1.64, 21.557], [8.809, -0.11, 23.566], [5.633, 7.901, 15.189], [4.666, 7.162, 13.652], [2.416, 8.644, 23.148], [0.79, 5.216, 19.186], [3.56, 3.398, 23.567], [3.965, -0.279, 16.166], [4.383, 6.362, 17.256], [8.809, 3.389, 23.565], [4.999, 3.399, 22.041], [8.814, 6.892, 23.572], [7.661, 1.64, 23.142], [1.288, 8.716, 19.44], [6.448, 4.453, 17.517], [3.597, 4.288, 11.284], [2.414, 1.647, 23.143], [3.908, 8.162, 16.421], [1.118, 3.397, 23.517], [9.136, 8.64, 21.754], [9.169, 7.104, 18.21], [4.999, 4.033, 19.594], [10.253, 6.892, 22.047], [10.249, 3.392, 22.042], [1.165, 8.635, 21.564], [7.664, 5.141, 23.144], [0.096, -0.058, 19.986], [6.389, 8.509, 19.504], [3.565, 6.899, 23.574], [3.986, -0.043, 18.31], [7.774, 2.916, 19.556], [2.609, 8.8, 17.838], [5.293, -0.107, 19.931], [6.412, 8.638, 21.56], [6.372, 6.892, 23.517], [3.834, 5.81, 19.049], [2.567, -0.164, 19.763], [6.368, 3.395, 23.515], [2.413, 5.147, 23.147], [9.8, 10.197, 15.651], [1.16, 1.64, 21.559], [0.459, 1.069, 17.605], [4.437, 3.126, 17.71], [6.412, 5.142, 21.559], [8.073, 7.57, 16.64], [1.162, 5.141, 21.561], [0.365, 3.288, 19.788], [5.398, 8.929, 17.808], [3.56, -0.102, 23.566], [9.133, 1.639, 21.751], [9.059, 5.06, 18.741], [1.122, 6.891, 23.522], [1.118, -0.104, 23.517], [5.626, 1.5, 17.949], [7.114, 4.752, 19.434], [5.053, 7.008, 20.023], [10.25, -0.109, 22.042], [3.574, 0.237, 11.476], [7.936, 6.388, 11.17], [3.017, 1.778, 18.19], [6.866, -0.283, 15.616], [6.65, 6.018, 15.976], [9.013, 3.34, 16.752], [2.24, 1.974, 10.424], [4.891, 6.416, 11.745], [2.16, 6.327, 11.955], [4.16, 2.993, 15.761], [10.162, 7.129, 14.936], [3.054, 7.58, 14.673], [7.836, 9.804, 19.615], [8.204, 0.011, 9.503], [0.357, 8.249, 12.252], [2.565, 4.368, 18.397], [1.906, 0.968, 15.236], [4.734, 3.364, 13.844]]}, "run_times": ["melt and quench of 2 cells with the learned potential PET-MAD, 64 runs (162 atoms): 2,057 to 6,083 s each on 4 vCPUs (AMD EPYC, Intel Xeon).", "r²SCAN relaxation in VASP, 128 runs (162 atoms): 1,213 to 7,098 s each on 16 vCPUs (AMD EPYC, Intel Xeon).", "HSE06 single point in VASP, 4 runs (162 atoms): 1,849 to 2,240 s each on 16 vCPUs (AMD EPYC, Intel Xeon)."]}